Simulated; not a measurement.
{"title": "A matched pair for the selective deposition of HfO₂: HfCp(NMe₂)₃, with EtI as the inhibitor, on W(110) and on SiO₂", "precursor": "HfCp(NMe₂)₃ [(cyclopentadienyl)tris(dimethylamido)hafnium]", "inhibitor": "EtI [iodoethane]", "series": ["Selective deposition: HfCp(NMe₂)₃ [(cyclopentadienyl)tris(dimethylamido)hafnium], after each inhibitor, on two surfaces. The first is bare W(110), and the second is amorphous SiO₂ with 4.1 OH per nm²"], "method": "Plane-wave PAW DFT, on periodic slabs. Learned potentials quenched any glass and proposed the poses and paths, and r²SCAN+rVV10 refined the lowest, so it gives the structures, bond lengths and charges. The other functionals' energies are single points on those structures, with hybrids only where the slab has a gap. A lower pose or path may exist, and only a few sorts of first reaction were searched. On a layer those were up to three sorts at what is left of the surface, and one attack on the inhibitor.", "known_errors": "Such calculations failed our test of whether they predict a measured selectivity. A kinetic rule, which we fixed beforehand, turned their energies into a call of growth on one surface, on the other, or with no selectivity. It was right for 22 of 50 published cases (44%), where always saying “no selectivity” is right for 25. Of the 25 selective cases it got 6 and had 3 backwards, and it called 9 of the other 25 selective. Where all the functionals agreed it was right for 19 of 38. On 24 further cases it got 11, as does that same guess. This tests the slabs, the energies and that rule together, and says nothing of any one energy's accuracy. The simpler comparisons of rates that are given here weren't tested themselves, and neither they nor the methods' agreement should be read as a forecast of whether or where a film grows. Each surface is one small, ideal patch, which is taken to stay as it is. A rate is that of the most reactive site that was found, however scarce, so a face with few such sites can seem as reactive as one with many. Steps, grain boundaries, dirt, later reactions, the precursor's decomposition in the gas and the growth of nuclei are left out, so a ratio of first steps' rates isn't a film's selectivity. This method's transition states missed our check against measurements: r²SCAN+rVV10 put 18 of 19, mostly of small molecules on silicon and metals, lower against the gas than experiments do, and was off by 0.38 eV on average (76% of their mean size, or 3.7 decades in a rate at 250 °C), and rev-vdW-DF2 by 0.30 eV (59%). A second check judged r²SCAN+rVV10's mean errors by pass marks that we fixed beforehand. Its measurements are mostly of small molecules, and its desorptions mostly of weakly bound ones, near 200 K. The 55 free-energy barriers to desorption from metals were 22% off, mostly too high, which passes, but is no better than guessing one value for all (rev-vdW-DF2 was 30% off, mostly too low, and misses). Without Au and Ag r²SCAN+rVV10's error is 32%, which would miss. The 31 on bare oxides and graphite were 18% off, which passes (rev-vdW-DF2 was 29% off, and misses). The 20 prefactors of desorption were 1.5 decades off, mostly too high, which only just passes, but is no better than guessing one value for all. The 16 free-energy barriers to a first reaction on metals were 26% off, mostly too low, which misses (rev-vdW-DF2 was 26% off, mostly too low, and misses). The 14 free-energy barriers to a layer's decomposition on metals were 51% off, mostly too high, which misses, and is no better than guessing one value for all (rev-vdW-DF2 was 50% off, and misses). The worst was four times too high, in a perfect layer that left its fragments no free site, and 3 more layers gave no value. The 10 chances that a precursor reacts at a collision were 4.2 decades off, too high in 8, which misses, and is no better than guessing one value for all (rev-vdW-DF2 was 4.0 decades off, too high in 8, and misses). About half of those references are our estimates from the dose that saturates a face, whereas the calculation is for its best site. The 12 chances that H₂ or CH₄ reacts at a collision with a metal were 1.6 decades off, too high in 12, which passes (rev-vdW-DF2 was 1.0 decades off, too high in 10, and passes). The 43 full layers' densities were 27% off, which misses. On metals the outcome was right for 42 of 43 molecules that react on heating, and 18 of 27 that leave whole, which misses. Another 5 of its slowest cases hadn't ended. No rate was checked for a precursor of Mo, Ru or Hf, on a native oxide, or for any precursor on a layer. The SiO₂ slab isn't in its lowest form. The values here count from the slab as it was prepared, unless they say otherwise.", "definitions": "Energies are electronic ones, in eV, with no zero-point term. A binding energy, a top and a reaction energy count from the surface and the molecule apart, and are negative where they lie lower. A reaction's top is its highest saddle, or what stands in for one, and its products may lie higher still. Its barrier is that top above the whole molecule's bound state, as it's given. No barrier was searched between that state and the gas or a path's start, so the desorption barrier is taken as the binding's size. A reaction's values are those of the site where its path was followed, and its product may lie lower at another. A table of the fastest reaction's rates takes each method's own fastest at each temperature. But on a layer each reaction's way in from the gas was followed too, and gives the top where it's the harder step. A star marks what is bound to the surface, and ·H a molecule or ligand that has taken up a hydrogen.", "rates": {"about": "Rates are by transition-state theory, from each named method's energies on r²SCAN+rVV10's structures, with a value for each temperature. The spread is the range of the methods' logarithms. rev-vdW-DF2 and optB88-vdW are close kin, so their agreement shows little. Gases are ideal, with their translation, rigid rotation, symmetry number and spin. Calculated vibrations are r²SCAN+rVV10's harmonic ones, of the whole molecule and of the surface's light atoms that it engages. A small imaginary one counts as real, and any under 50 cm⁻¹ is raised to that. Estimated vibrations come from a rule of ours, which turns a gas's rigid motions into soft vibrations and is fitted to calculated ones, so their prefactors are only typical ones. On 919 calculated states, most of them outside that fit, it misses the free energy's thermal part by 12% on average (about 13-fold in a rate at 280 °C), and by far more with bulky ligands, so it's shifted to match a like calculated state where there is one. For a bulky precursor that is bonded or reacting on an insulator's layer, that shift instead comes from fits of ours to how tightly its structure is held, made on about 4,000 calculated states. With each face left out in turn, they miss those states' thermal part by 5% on average (about threefold in a rate at 250 °C). They're less sure in the most crowded states, and at a top that is no saddle. On a conductor's layer the same fits are used, and are less sure, since they were made on insulators. They're corrected there by half of their mean miss on the clean face, for that precursor or else for others. Every site is taken to cover 0.2 nm², to match the calculated one, to ignore its neighbours and to trap each molecule that strikes it while it's empty. Desorption follows from that by detailed balance. “At once” marks a constant over kT/h, about 10¹³ s⁻¹, where this theory fails and no spread is given. A reaction's rate is how fast an unreacted site is converted for good, if that were its only reaction. A product can fall back until its by-product leaves, or until a further step uses it up, which is assumed to take a second. Only the time that a site spends unreacted is counted, so a rate can exceed that step's. An H atom that splits off an arriving molecule on a metal is assumed not to return. The rate includes the wait for a molecule, so it can't exceed the collisions, and methods that all reach that limit may still differ on the barrier. Tunnelling, other conformers and a weakly bound molecule's free gliding are left out, so the spread isn't the whole error. These are single steps on an ideal face, and not rates of growth.", "celsius": [150, 250, 350], "pressures_Pa": {"precursor": 10, "inhibitor": 100}}, "surfaces": {"W(110)": {"is": "bare W(110)", "work_function_eV": {"r²SCAN+rVV10": 4.99}}, "SiO₂": {"is": "amorphous SiO₂ with 4.1 OH per nm²", "note": "This is one patch of 1.5 nm² of one glass, whose sites differ from each other and from other patches'. It has strained small rings, and hollows about 5 Å deep.", "slab's_band_edges_from_the_vacuum_eV": {"r²SCAN+rVV10": {"highest_filled": -8.15, "lowest_empty": -1.93}, "HSE06-D3(BJ)": {"highest_filled": -9.09, "lowest_empty": -1.75}}}}, "precursor_on_the_clean_surfaces": {"W(110)": {"cell": "1.13 nm², 64 atoms before the gas, 3×3 k-points and 510 eV", "doubts": ["Some of these results are doubtful; see the notes after them."], "whole_molecule": {"held_by": "3 bonds between its Hf and the face's W, 7 bonds between its C and the face's W and 2 bonds between its N and the face's W", "shortest_distances_Å": {"its Hf to the face's W": 2.91, "its C to the face's W": 2.22, "its N to the face's W": 2.3}, "its_most_stretched_bond": "Hf–C, by 90%", "bader_charge_of_the_bound_molecule_e": -1.34, "binding_energy_eV": {"r²SCAN+rVV10": -4.46, "rev-vdW-DF2": -3.85, "optB88-vdW": -3.6, "spread": "0.86 eV (19%)"}, "vibrations": "calculated", "desorption": {"log10_prefactor_per_second_at_250_C": 22.3, "log10_rate_constant_per_second": {"r²SCAN+rVV10": [-31.5, -21.2, -14.2], "rev-vdW-DF2": [-24.2, -15.3, -9.3], "optB88-vdW": [-21.2, -12.9, -7.2], "spread": [10.3, 8.3, 7.0]}}}, "fastest_reaction_by_r²SCAN+rVV10_at_250_C": {"equation": "HfCp(NMe₂)₃ → C₁₁H₂₂HfN₃* + H*, by C–H scission", "doubts": ["Its top is the highest structure on the lowest way through all that DFT's search calculated, and may be no true saddle.", "Some of these results are doubtful; see the notes after them."], "sort": "scission of one of its C–H bonds", "lengths_at_its_top_Å": {"C–H, parting": 1.48}, "bader_charge_of_the_gas's_atoms_at_its_end_e": -2.16, "barrier_eV": {"r²SCAN+rVV10": 0.51, "rev-vdW-DF2": 0.52, "optB88-vdW": 0.62, "spread": "0.11 eV (22%)"}, "vibrations": "calculated", "log10_prefactor_per_second_at_250_C": 12.9, "notes_on_the_results": {"doubts": ["An approximate top stands in for its transition state, so its rate is rough.", "On its path the molecule comes near its periodic image, so the values include that contact."]}}, "log10_rate_of_the_fastest_reaction_per_site_per_second": {"r²SCAN+rVV10": [4.1, 4.1, 4.0], "rev-vdW-DF2": [4.1, 4.1, 4.0], "optB88-vdW": [4.1, 4.1, 4.0], "spread": [0.0, 0.0, 0.0]}, "other_reactions": [{"equation": "HfCp(NMe₂)₃ → Hf(C₅H₅)(NMe₂)₂* + NMe₂*", "doubts": ["Some of these results are doubtful; see the notes after them."], "notes_on_the_results": {"doubts": ["On its path the molecule comes near its periodic image, so the values include that contact.", "Its reaction energy is that of a lower form of the product, to which no way was calculated."]}}, {"equation": "HfCp(NMe₂)₃ → Hf(NMe₂)₃* + C₅H₅*", "no_result": "DFT followed it, but its top, its product or its rate was unsound, so its values are left out. As calculated it wasn't clearly faster than those that are given, though it might be."}], "notes_on_the_results": {"doubts": ["The bound molecule comes within 2.2 Å of its periodic image, so its energy includes that contact.", "The bound molecule has a bond far longer than in the gas (Hf–C, by 90%), so it's only loosely called whole. Its binding, and the barriers that count from it, are those of a molecule that has already opened or partly come apart."]}}, "SiO₂": {"cell": "1.45 nm², 101 atoms before the gas, 1×1 k-points and 540 eV", "doubts": ["Some of these results are doubtful; see the notes after them."], "whole_molecule": {"held_by": "1 hydrogen bond between its N and the face's H", "shortest_distances_Å": {"its N to the face's H": 1.6}, "its_most_stretched_bond": "Hf–N, by 5%", "bader_charge_of_the_bound_molecule_e": 0.15, "binding_energy_eV": {"r²SCAN+rVV10": -1.3, "rev-vdW-DF2": -1.15, "optB88-vdW": -1.51, "HSE06-D3(BJ)": -1.37, "ωB97M-V": -1.32, "spread": "0.36 eV (28%)"}, "vibrations": "calculated", "desorption": {"log10_prefactor_per_second_at_250_C": 20.6, "log10_rate_constant_per_second": {"r²SCAN+rVV10": [6.2, 9.0, 10.9], "rev-vdW-DF2": [8.0, 10.4, 12.0], "optB88-vdW": [3.7, 6.9, 9.1], "HSE06-D3(BJ)": [5.4, 8.3, 10.3], "ωB97M-V": [6.0, 8.8, 10.7], "spread": [4.3, 3.5, 2.9]}}}, "fastest_reaction_by_r²SCAN+rVV10_at_250_C": {"equation": "O–H* + HfCp(NMe₂)₃ → O–Hf(C₅H₅)(NMe₂)₂* + HNMe₂", "sort": "exchange of its NMe₂ with the face's O–H", "lengths_at_its_top_Å": {"O–H, parting": 1.85, "H–N, forming": 1.02, "Hf–O, forming": 2.92}, "barrier_eV": "Its top lies below the bound state that is given.", "reaction_energy_with_the_by_product_in_the_gas_eV": {"r²SCAN+rVV10": -1.74, "rev-vdW-DF2": -1.66, "optB88-vdW": -1.95, "HSE06-D3(BJ)": -1.9, "ωB97M-V": -1.85, "spread": "0.29 eV (17%)"}, "desorption_barrier_of_the_by_product_eV": {"r²SCAN+rVV10": 0.58, "rev-vdW-DF2": 0.46, "optB88-vdW": 0.57, "HSE06-D3(BJ)": 0.44, "ωB97M-V": 0.62, "spread": "0.18 eV (31%)"}, "vibrations": "calculated"}, "log10_rate_of_the_fastest_reaction_per_site_per_second": {"r²SCAN+rVV10": [4.1, 4.1, 4.0], "rev-vdW-DF2": [4.1, 4.1, 4.0], "optB88-vdW": [4.1, 4.1, 4.0], "HSE06-D3(BJ)": [4.1, 4.1, 4.0], "ωB97M-V": [4.1, 4.1, 4.0], "spread": [0.0, 0.0, 0.0]}, "other_reactions": [{"equation": "O–H* + HfCp(NMe₂)₃ → O–Hf(NMe₂)₃* + CpH", "doubts": ["Some of these results are doubtful; see the notes after them."], "r²SCAN+rVV10": {"reaction_energy_with_the_by_product_in_the_gas_eV": -0.67}, "notes_on_the_results": {"doubts": ["Another proposed path, which might be lower, came to nothing in DFT."]}}], "notes_on_the_results": {"doubts": ["One of its paths starts from a minimum at about -1.8 eV in r²SCAN+rVV10, which lies below the bound molecule but wasn't counted as whole. A molecule that settles there is held more firmly, and may face higher barriers, than is given."]}}}, "inhibitor_on_the_clean_surfaces": {"W(110)": {"cell": "1.13 nm², 64 atoms before the gas, 3×3 k-points and 510 eV", "whole_molecule": {"held_by": "2 bonds between its I and the face's W", "shortest_distances_Å": {"its I to the face's W": 2.81}, "its_most_stretched_bond": "C–I, by 4%", "bader_charge_of_the_bound_molecule_e": -0.06, "binding_energy_eV": {"r²SCAN+rVV10": -1.55, "rev-vdW-DF2": -1.33, "optB88-vdW": -1.3, "spread": "0.25 eV (16%)"}, "vibrations": "calculated", "desorption": {"log10_prefactor_per_second_at_250_C": 16.3, "log10_rate_constant_per_second": {"r²SCAN+rVV10": [-1.2, 2.2, 4.4], "rev-vdW-DF2": [1.4, 4.3, 6.2], "optB88-vdW": [1.8, 4.6, 6.5], "spread": [3.0, 2.4, 2.1]}}}, "fastest_reaction_by_r²SCAN+rVV10_at_250_C": {"equation": "EtI → C₂H₅* + I*", "sort": "a reaction in which its C–I bond parts", "lengths_at_its_top_Å": {"C–I, parting": 2.63}, "bader_charge_of_the_gas's_atoms_at_its_end_e": -1.0, "barrier_eV": {"r²SCAN+rVV10": 0.19, "rev-vdW-DF2": 0.2, "optB88-vdW": 0.18, "spread": "0.02 eV (11%)"}, "top_eV": {"r²SCAN+rVV10": -1.36, "rev-vdW-DF2": -1.13, "optB88-vdW": -1.11, "spread": "0.25 eV (18%)"}, "reaction_energy_eV": {"r²SCAN+rVV10": -3.79, "rev-vdW-DF2": -3.28, "optB88-vdW": -3.1, "spread": "0.69 eV (18%)"}, "vibrations": "calculated and estimated", "log10_prefactor_per_second_at_250_C": 13.6}, "log10_rate_of_the_fastest_reaction_per_site_per_second": {"r²SCAN+rVV10": [5.3, 5.3, 5.2], "rev-vdW-DF2": [5.3, 5.3, 5.2], "optB88-vdW": [5.3, 5.3, 5.2], "spread": [0.0, 0.0, 0.0]}, "other_reactions": [{"equation": "EtI → C₂H₄* + I* + H*, in which further bonds part too (one of its paths)", "r²SCAN+rVV10": {"top_eV": -1.38, "reaction_energy_eV": -4.61}, "notes_on_the_results": {"doubts": ["Bonds other than its own changed too, and the energies include that."]}}, {"equation": "EtI → C₂H₄* + I* + H*, in which further bonds part too (one of its paths)", "r²SCAN+rVV10": {"top_eV": -1.37, "reaction_energy_eV": -4.61}, "notes_on_the_results": {"doubts": ["Bonds other than its own changed too, and the energies include that."]}}]}, "SiO₂": {"cell": "1.45 nm², 101 atoms before the gas, 1×1 k-points and 540 eV", "whole_molecule": {"held_by": "1 hydrogen bond between its I and the face's H", "shortest_distances_Å": {"its I to the face's H": 2.71}, "bader_charge_of_the_bound_molecule_e": 0.06, "binding_energy_eV": {"r²SCAN+rVV10": -0.75, "rev-vdW-DF2": -0.73, "optB88-vdW": -0.93, "HSE06-D3(BJ)": -0.88, "ωB97M-V": -0.76, "spread": "0.20 eV (27%)"}, "vibrations": "calculated", "desorption": {"log10_prefactor_per_second_at_250_C": 16.2, "log10_rate_constant_per_second": {"r²SCAN+rVV10": [8.6, 10.1, 11.1], "rev-vdW-DF2": [8.9, 10.3, 11.3], "optB88-vdW": [6.5, 8.4, 9.6], "HSE06-D3(BJ)": [7.0, 8.8, 10.0], "ωB97M-V": [8.5, 10.0, 11.0], "spread": [2.4, 1.9, 1.7]}}}, "fastest_reaction_by_r²SCAN+rVV10_at_250_C": {"equation": "O–H* + EtI → O–C₂H₅* + HI", "sort": "exchange of its I with the face's O–H", "lengths_at_its_top_Å": {"O–H, parting": 0.99, "C–I, parting": 3.26, "H–I, forming": 2.37, "C–O, forming": 2.37}, "barrier_eV": {"r²SCAN+rVV10": 2.0, "rev-vdW-DF2": 1.96, "optB88-vdW": 1.98, "HSE06-D3(BJ)": 2.22, "spread": "0.26 eV (13%)"}, "top_eV": {"r²SCAN+rVV10": 1.26, "rev-vdW-DF2": 1.24, "optB88-vdW": 1.05, "HSE06-D3(BJ)": 1.34, "spread": "0.29 eV (23%)"}, "reaction_energy_with_the_by_product_in_the_gas_eV": {"r²SCAN+rVV10": 0.35, "rev-vdW-DF2": 0.32, "optB88-vdW": 0.27, "HSE06-D3(BJ)": 0.33, "spread": "0.08 eV (23%)"}, "desorption_barrier_of_the_by_product_eV": {"r²SCAN+rVV10": 0.52, "rev-vdW-DF2": 0.5, "optB88-vdW": 0.58, "HSE06-D3(BJ)": 0.61, "spread": "0.11 eV (21%)"}, "vibrations": "calculated", "log10_prefactor_per_second_at_250_C": 12.9}, "log10_rate_of_the_fastest_reaction_per_site_per_second": {"r²SCAN+rVV10": [-13.6, -10.7, -8.7], "rev-vdW-DF2": [-13.3, -10.5, -8.5], "optB88-vdW": [-11.2, -8.7, -7.0], "HSE06-D3(BJ)": [-14.5, -11.4, -9.3], "spread": [3.3, 2.7, 2.3]}}}, "inhibitor_layers": {"W(110)": {"form": "a layer of C₂H₄ and I from EtI, held by C–W bonds (EtI → C₂H₄* + I* + ½ H₂)", "doubts": ["Some of these results are doubtful; see the notes after them."], "molecules_in_the_cell": 4, "molecules_per_nm2": 2.7, "height_Å": 2.7, "bonds_to_the_face_of_its_largest_fragment": {"C–W": {"for_each_molecule": 4.0, "mean_Å": 2.34}}, "share_of_the_face_hidden_from_above": 0.81, "widest_opening_from_above_Å": 1.7, "widest_opening_with_one_missing_Å": 4.5, "energy_of_adding_the_first_eV": {"r²SCAN+rVV10": -3.46, "rev-vdW-DF2": -3.06, "optB88-vdW": -2.9, "spread": "0.56 eV (16%)"}, "notes_on_the_results": {"doubts": ["A lone molecule's first product reacted further as DFT relaxed it, and the layer is of what it became. In a crowded layer that might not happen."]}}, "SiO₂": {"no_layer": "No layer was built, since by r²SCAN+rVV10 the whole molecule leaves within a second even at 100 °C, and no reaction that was found would leave a lasting product within an hour at 1 kPa and up to 400 °C."}}, "precursor_on_a_full_layer": {"W(110)": {"cell": "1.48 nm², with 112 atoms in the slab and its layer, 2×2 k-points and a cutoff of 510 eV", "not_searched": ["The clean face's reaction HfCp(NMe₂)₃ → Hf(NMe₂)₃* + C₅H₅* wasn't searched here."], "whole_molecule": {"held_by": "no bond or hydrogen bond, going by distances", "shortest_distances_Å": {"its H to an inhibitor's I": 3.03}, "height_of_its_Hf_above_the_undisturbed_layer's_highest_heavy_atom_Å": 4.0, "bader_charge_of_the_bound_molecule_e": -0.02, "binding_energy_eV": {"r²SCAN+rVV10": -0.77, "rev-vdW-DF2": -0.65, "optB88-vdW": -0.92, "spread": "0.27 eV (35%)"}, "vibrations": "estimated", "desorption": {"log10_prefactor_per_second_at_250_C": 19.1, "log10_rate_constant_per_second": {"r²SCAN+rVV10": [11.3, 12.8, "at once"], "rev-vdW-DF2": [12.7, "at once", "at once"], "optB88-vdW": [9.5, 11.4, 12.6], "spread": [3.2, null, null]}}}, "fastest_reaction_by_r²SCAN+rVV10_at_250_C": {"equation": "HfCp(NMe₂)₃ → C₁₁H₂₂HfN₃* + H*, by C–H scission", "doubts": ["Some of these results are doubtful; see the notes after them."], "sort": "scission of one of its C–H bonds", "lengths_at_its_top_Å": {"C–H, parting": 2.19}, "barrier_eV": {"r²SCAN+rVV10": 0.85, "rev-vdW-DF2": 0.85, "optB88-vdW": 0.84, "spread": "0.01 eV (1%)"}, "reaction_energy_eV": {"r²SCAN+rVV10": -0.35, "rev-vdW-DF2": -0.2, "optB88-vdW": -0.45, "spread": "0.25 eV (71%)"}, "vibrations": "estimated", "log10_prefactor_per_second_at_250_C": 12.6, "notes_on_the_results": {"doubts": ["By r²SCAN+rVV10 at 250 °C its H could return within a second, so its rate holds only if that H is carried off.", "Its saddle wasn't followed down to the reactants and the products.", "Its product has a HfC₁₁H₂₂N₃ with no bond to the face or the layer. Whether that would stay wasn't calculated.", "The search moved inhibitors by up to 1.6 Å across the face, and the energies include that. No barrier to those moves was calculated, so the layer may block more than this shows."]}}, "log10_rate_of_the_fastest_reaction_per_site_per_second": {"r²SCAN+rVV10": [-2.3, -2.4, -2.4], "rev-vdW-DF2": [-3.7, -3.6, -3.4], "optB88-vdW": [-0.5, -1.0, -1.2], "spread": [3.2, 2.6, 2.2]}, "other_reactions": [{"equation": "HfCp(NMe₂)₃ → Hf(C₅H₅)(NMe₂)₂* + NMe₂*", "doubts": ["Some of these results are doubtful; see the notes after them."], "r²SCAN+rVV10": {"reaction_energy_eV": -0.16}, "notes_on_the_results": {"doubts": ["The search moved inhibitors by up to 2.3 Å across the face, and the energies include that. No barrier to those moves was calculated, so the layer may block more than this shows."]}}, {"equation": "[I]* + HfCp(NMe₂)₃ → NMe₂* + [I]Hf(C₅H₅)(NMe₂)₂, where the inhibitor's group is in square brackets", "r²SCAN+rVV10": {"reaction_energy_with_the_by_product_in_the_gas_eV": 0.31}}]}}, "precursor_on_a_layer_with_one_molecule_missing": {"W(110)": {"cell": "1.48 nm², with 105 atoms in the slab and its layer, 2×2 k-points and a cutoff of 510 eV", "doubts": ["Some of these results are doubtful; see the notes after them."], "not_searched": ["No further reaction was searched, since in the learned potential the precursor reacts freely with the face itself."], "whole_molecule": {"held_by": "bonding of its C to the face's W", "shortest_distances_Å": {"its C to the face's W": 2.29}, "height_of_its_Hf_above_the_undisturbed_layer's_highest_heavy_atom_Å": 2.5, "bader_charge_of_the_bound_molecule_e": -0.53, "binding_energy_eV": {"r²SCAN+rVV10": -1.33, "rev-vdW-DF2": -1.1, "optB88-vdW": -1.2, "spread": "0.23 eV (17%)"}, "vibrations": "estimated", "desorption": {"log10_prefactor_per_second_at_250_C": 19.9, "log10_rate_constant_per_second": {"r²SCAN+rVV10": [3.6, 6.7, 8.8], "rev-vdW-DF2": [6.4, 9.0, 10.7], "optB88-vdW": [5.2, 8.0, 9.9], "spread": [2.8, 2.3, 1.9]}}}, "fastest_reaction_by_r²SCAN+rVV10_at_250_C": {"equation": "HfCp(NMe₂)₃ → C₁₁H₂₂HfN₃* + H*, by C–H scission", "doubts": ["Some of these results are doubtful; see the notes after them."], "sort": "scission of one of its C–H bonds", "lengths_at_its_top_Å": {"C–H, parting": 1.44}, "barrier_eV": {"r²SCAN+rVV10": 0.64, "rev-vdW-DF2": 0.69, "optB88-vdW": 0.77, "spread": "0.13 eV (20%)"}, "top_eV": {"r²SCAN+rVV10": -0.69, "rev-vdW-DF2": -0.4, "optB88-vdW": -0.43, "spread": "0.29 eV (42%)"}, "reaction_energy_eV": {"r²SCAN+rVV10": -2.02, "rev-vdW-DF2": -1.62, "optB88-vdW": -1.67, "spread": "0.40 eV (20%)"}, "vibrations": "estimated", "log10_prefactor_per_second_at_250_C": 13.1, "notes_on_the_results": {"doubts": ["Its saddle wasn't followed down to the reactants and the products.", "The search met a form of the layer that lies 0.28 eV below the one that it was given, and its energies count from that.", "The search moved inhibitors by up to 1.7 Å across the face, and the energies include that. No barrier to those moves was calculated, so the layer may block more than this shows."]}}, "log10_rate_of_the_fastest_reaction_per_site_per_second": {"r²SCAN+rVV10": [4.1, 4.0, 3.3], "rev-vdW-DF2": [3.0, 1.9, 1.1], "optB88-vdW": [3.3, 2.1, 1.3], "spread": [1.1, 2.1, 2.2]}, "notes_on_the_results": {"doubts": ["The search met a form of the layer that lies 0.28 eV below the one that it was given, and its energies count from that.", "The search moved inhibitors by up to 1.6 Å across the face, and the energies include that. No barrier to those moves was calculated, so the layer may block more than this shows."]}}}, "comparison": {"about": "These are calculated steps on ideal slabs, and no forecast of whether or where a film grows, even where the methods agree. A rule that we built on such steps called 22 of 50 published cases of selective deposition rightly (44%), where always saying “no selectivity” gets 25. What follows comes from the same states as the rates above. The precursor's uptake is how often an empty site gains it for at least a second. Where the bound molecule stays that long, every collision is assumed to count, less any that a calculated saddle before that state turns back. Otherwise it's the collisions times the chance of its likeliest reaction that leaves its central atom there. It has a range where a product can fall back or carry that atom off, or where the whole molecule, if it ignored its neighbours, would fill most sites but leaves within a second, as the further step that uses that state up takes a second or no time. Where r²SCAN+rVV10 has a by-product leave within that second, its calculated exit is the further step, and gives no range. By our own criterion the inhibitor stays where a lone molecule takes the layer's form within 100 s at 100 Pa, and then can't return to the gas within a second. A form that loses an H to a metal, or an acidic one to a bare metallic nitride's N or a metal's adsorbed O (whose hop to the metal is assumed), stays instead unless it's over 0.2 eV uphill in free energy, with that H adsorbed or gone as H₂ at 0.1 Pa, and always where we lack the H's energy. The layer is then taken to be complete, unless heat removes one of its molecules, or takes one over the top of a scission on a metal (other than a β hydrogen's), within a second, which may only thin it, and the precursor then has no rate. Nor has it where a form that wouldn't last crosses such a top, or loses one of two fragments other than H, sooner than it returns to the gas. Otherwise, where no form stays the surface is taken to be clean, though a few molecules may still break there, and where only another form does, whose layer wasn't calculated, the precursor has no rate. A layer is full by our own cut-off on what a further molecule gains, and a missing molecule's site is as it was before the inhibitor came. Further bonds, cross-links and reactions of a molecule's leftover ligands are left out, and only a few sorts of loss were searched. A form that has given off a by-product is assumed not to return, though on a hydroxylated oxide it might, by taking a neighbouring OH's proton.", "the_inhibitor's_fate": {"W(110)": {"note": "These leave out its decomposition, which has no calculated rate.", "r²SCAN+rVV10": ["stays as fragments unless it decomposes", "stays as fragments unless it decomposes", "stays as fragments unless it decomposes"], "rev-vdW-DF2": ["stays as fragments unless it decomposes", "stays as fragments unless it decomposes", "stays as fragments unless it decomposes"], "optB88-vdW": ["stays as fragments unless it decomposes", "stays as fragments unless it decomposes", "stays as fragments unless it decomposes"]}, "SiO₂": {"r²SCAN+rVV10": ["reacts too slowly to stay", "reacts too slowly to stay", "reacts too slowly to stay"], "rev-vdW-DF2": ["reacts too slowly to stay", "reacts too slowly to stay", "reacts too slowly to stay"], "optB88-vdW": ["reacts too slowly to stay", "reacts too slowly to stay", "reacts too slowly to stay"], "HSE06-D3(BJ)": ["reacts too slowly to stay", "reacts too slowly to stay", "reacts too slowly to stay"]}}, "log10_of_the_precursor's_uptake_on_W(110)_over_that_on_SiO₂": {"without the inhibitor": {"r²SCAN+rVV10": [0.0, 0.0, 0.0], "rev-vdW-DF2": [0.0, 0.0, 0.0], "optB88-vdW": [0.0, 0.0, 0.0], "spread": [0.0, 0.0, 0.0]}}, "at_250_C": {"the inhibitor": "By r²SCAN+rVV10, on W(110) the inhibitor stays as fragments unless it decomposes, and on SiO₂ it reacts too slowly to stay. On W(110) the layer is of what a lone molecule went on to become (EtI → C₂H₄* + I* + ½ H₂) after scission of its C–I bond, which might not happen in a crowd. On W(110) no rate is given for the layer's loss by heat or H₂O.", "without the inhibitor": "By r²SCAN+rVV10, on W(110) the precursor binds by 4.5 eV and stays, and is assumed to be taken up at every collision, which is an upper limit, as any barrier on its way in is left out. On W(110) its bound state already has a bond far longer than in the gas, and so is partly reacted. On SiO₂ the precursor is taken up by reacting (O–H* + HfCp(NMe₂)₃ → O–Hf(C₅H₅)(NMe₂)₂* + HNMe₂), at about 10^4 s⁻¹. Its calculated uptake is within tenfold on the two by all 3 methods. It's over 1 s⁻¹ on both by all 3 methods."}}, "run_times": {"about": "Measured hours of all the calculations that this pair draws on, most of which other records share. A card is a GPU.", "programs": ["dft", "dft", "PET-MAD-S 1.6.0", "dft-python", "simple-dftd3 1.7"], "r²SCAN+rVV10": {"core_hours": 1572.18, "card_hours": 0.39}, "rev-vdW-DF2": {"core_hours": 140.49}, "optB88-vdW": {"core_hours": 150.04}, "HSE06-D3(BJ)": {"core_hours": 6.67, "card_hours": 0.08}, "ωB97M-V": {"core_hours": 18.48, "card_hours": 0.18}, "searches, and other runs": {"core_hours": 326.65, "card_hours": 0.21}}}